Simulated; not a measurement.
{"formula": "Ca3EuN2I2", "space_group": "P3m1", "property": "refractive index and optical absorption", "method": {"name": "r²SCAN by independent particles, moved to HSE06's gap, without excitons, local fields, phonons or spin–orbit coupling", "program": "dft", "known_error": "In our test on PbTe, whose gap spin–orbit coupling nearly closes, this method falsely made it a solar cell of 28% efficiency."}, "notes": ["Spin–orbit coupling, which is left out, may change the gap and this spectrum.", "The onsets share the error of HSE06's gap. In our tests on three rock-salt chalcogenides of divalent europium, HSE06's gap was 1 to 1.5 eV narrower than the measured one, and we have no test on its other compounds.", "The remaining notes are on the crystal's structure and ground state.", "r²SCAN can make the volume of a compound of divalent Eu 5% too small.", "r²SCAN puts europium's filled 4f states too high, so the real gap may be much wider than r²SCAN's.", "The ground state's two gaps alone don't show whether spin–orbit coupling has inverted the bands.", "With spin–orbit coupling a gap in r²SCAN is usually too narrow, unless the bands are inverted, so it needn't be nearer the real one than the gap without.", "r²SCAN can choose the wrong magnetic order, or give one to a crystal that really has none."], "caution": "Some of these results are doubtful; see the notes after them.", "structure": {"cell": {"a": 3.824, "c": 14.717}, "sites": [["Ca", "1a", 0, 0, 0], ["Ca", "1a", 0, 0, 0.3304], ["Ca", "1b", "1/3", "2/3", 0.4919], ["Eu", "1b", "1/3", "2/3", 0.8295], ["N", "1c", "2/3", "1/3", 0.41], ["N", "1c", "2/3", "1/3", 0.9172], ["I", "1a", 0, 0, 0.6561], ["I", "1b", "1/3", "2/3", 0.1636]], "relaxed_in": "r²SCAN", "starting_structure": "a calculated one from the Open Quantum Materials Database"}, "values": {"refractive_index_at_long_wavelengths": 2.34, "electronic_permittivity": 5.49, "refractive_index_at_589_nm": 2.41, "refractive_index_at_589_nm_by_polarisation": {"across c": 2.41, "along c": 2.47}, "birefringence_at_long_wavelengths": 0.091, "birefringence_at_589_nm": 0.064, "abbe_number": null, "onset_of_direct_absorption_at_1_per_μm_eV": 1.74, "onset_above_band_gap_eV": 0.08, "onset_of_direct_absorption_at_10_per_μm_eV": 1.77, "direct_absorption_at_589_nm_per_μm": 10, "efficiency_of_an_ideal_solar_cell_0.5_μm_thick_by_direct_absorption_percent": 26.7}, "ground_state": {"method": "r²SCAN", "program": "dft", "energy_above_hull_meV_per_atom": 5, "magnetic_order": "ferromagnetic", "kind_of_order_is_decided_in_this_method": false}, "notes_on_the_results": {"notes": ["Spin–orbit coupling takes much of r²SCAN's gap, so this spectrum, which lacks it, may be far from the real one.", "Every transition is moved up by 1.40 eV, which makes the least direct gap 1.74 eV, as in HSE06. The band gap in HSE06 is 1.66 eV, and without phonons nothing is absorbed between the two.", "The transition across r²SCAN's least direct gap, at M, is weak: its Kane energy 2|p|²/m is 0.09 eV, as a mean over polarisations (0.13 across c and 0.00 along c). That is summed over the 2 transitions within about 0.03 eV of the lowest. No transition at that point up to 3.0 eV higher has a mean Kane energy of 1 eV. But absorption is strong just above that gap, so the transition across the least direct gap doesn't describe the edge.", "Some polarisation reaches 1 per μm at 1.74 eV, and at 1.92 eV all of them do, a spread of 0.18 eV. By axis, it is first reached at 1.74 eV across c and 1.92 eV along c.", "Up to 9 eV, the mean ε₂, smoothed by 0.1 eV, has 5 peaks, of which the lowest in energy and the most prominent are 2.5 at 1.9 eV, 7.1 at 5.5 eV, 5.4 at 6.2 eV and 6.3 at 7.9 eV.", "Light of 589 nm lies above the direct gap, so the index there is the real part of a complex one, which we haven't tested and which can change fast with the wavelength. The mean index doesn't rise from 656 nm to 486, where it is 2.51 and 2.10, so it has no Abbe number.", "Sunlight (AM1.5G) offers 23.6 mA/cm² above the band gap of 1.66 eV, of which a film 500 nm thick on a mirror, with no reflection at its front, absorbs 21.3 by direct transitions. With only the radiative loss of a perfect absorber with that gap, a film's efficiency would be 26.7%. That is as uncertain as the absorption near the edge.", "The shift exceeds the gap that it corrects, so the strength of the absorption near the edge is uncertain. Where that absorption is strong, the index is uncertain too, even at long wavelengths. In a magnet one shift for all transitions is crude, and those within an ion's own shell, which colour many such crystals, are missing. If p, d or f levels of I form a band edge, spin–orbit coupling mixes them, which can brighten a weak or forbidden transition, though not one that parity forbids, and can shrink the spread between polarisations. r²SCAN misplaces the f levels of Eu, so the transitions from or to them are unreliable.", "The remaining notes are on the crystal's structure and ground state.", "The magnetic order is undecided, since the lowest states are too close to rank with confidence."]}, "run_times": {"this_property": ["HSE06 single point with band energies (8 atoms, 72 k-points, bands at 2 k-points, spin-polarised): 2.2 min on 16 vCPUs (Intel Xeon).", "r²SCAN single point with independent-particle optics (8 atoms, 288 k-points, 112 bands, k·p interpolation between the k-points, spin-polarised): 6.3 min on 4 vCPUs (Intel Xeon).", "r²SCAN single point with independent-particle optics (8 atoms, 288 k-points, 1 k-point for the optics, 38 empty bands, spin-polarised): 6.6 min on 4 vCPUs (Intel Xeon).", "Together these used 88 vCPU-minutes."]}}